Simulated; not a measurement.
{"formula": "K3SrCe2O6", "space_group": "C2/m", "property": "relaxed structure and formation energy", "method": {"name": "r²SCAN+U (U = 1 eV on Ce)", "program": "dft", "known_error": "On oxides and halides of Ce and uranium in our tests, it missed measured formation enthalpies by 0.04 eV per atom on average."}, "notes": ["A learned potential took the relaxation's first steps, and DFT finished it. No distortion of lower symmetry was looked for, except any that an order of spins or orbitals brings, so the crystal may be unstable against one.", "The hull is built from a list of measured and predicted phases of these elements, in the same method. Most of those were relaxed by a learned potential and then loosely by DFT, which in a few left the potential's cell as it was.", "The energies of the metals with a U, and of O₂, F₂ and Cl₂, each have a shift that is fitted to measured formation enthalpies.", "The states at the Fermi level are averaged over about 0.1 eV.", "A label such as K1 counts that element's sites, in the structure's order.", "The formation energy is relative to bcc K, fcc Sr (ferromagnetic in r²SCAN, unlike the real metal; the moments lower that metal by about 8 meV per Sr atom), Ce's fitted energy and O₂'s fitted energy.", "Our list of phases has no other structure of this formula, so none was compared.", "The electrons with a U may settle in several states, and this is the lowest that a search found in this cell. The moment on Ce is the spin alone, without the orbital moment, which opposes the spin and is usually larger.", "r²SCAN+U can choose the wrong magnetic order, or give one to a crystal that really has none."], "caution": "Some of these results are doubtful; see the notes after them.", "values": {"formation_energy_eV_per_atom": -2.866, "energy_above_hull_meV_per_atom": 0, "band_gap_eV": 0.0, "states_at_fermi_level_per_eV_per_atom": 0.7, "unenhanced_sommerfeld_coefficient_mJ_per_K2_per_mol_of_atoms": 1.65, "density_g_per_cm3": 4.55, "volume_Å3_per_atom": 17.68, "magnetic_order": "ferromagnetic", "kind_of_order_is_decided_in_this_method": false, "net_moment_μB_per_formula_unit": 1.0, "dimensions_of_bonding": 3, "is_polar": false, "nearest_neighbours_Å": {"Ce–O": 2.35, "Sr–O": 2.54, "K–O": 2.73}, "neighbours": {"K1": "6 O (2 at 2.73 and 4 at 2.89 Å) [KO₆ octahedron, angles 77 to 103°]", "K2": "6 O (2 at 2.74, 2 at 2.87 and 2 at 2.90 Å) [KO₆ octahedron, angles 77 to 103°]", "Sr": "6 O at 2.54 Å [SrO₆ octahedron, angles 80 to 100°]", "Ce": "6 O at 2.35 Å [CeO₆ octahedron, angles 79 to 97°]", "O1": "2 Ce at 2.35 Å, 1 Sr at 2.54 Å and 3 K (1 at 2.73 and 2 at 2.87 Å)", "O2": "2 Ce at 2.35 Å, 1 Sr at 2.54 Å and 3 K (1 at 2.74, 1 at 2.89 and 1 at 2.90 Å)"}, "shortest_distances_of_other_pairs_Å": {"K–K": 3.56, "Sr–Ce": 3.62, "Ce–Ce": 3.62, "K–Sr": 3.73, "K–Ce": 3.74}, "lowest_mixture_of_other_formulas": [{"formula": "K2SrCeO4", "space_group": "P2/m", "share_of_atoms": 0.667, "formation_energy_eV_per_atom": -2.781, "structure_is_from": "Alexandria"}, {"formula": "KCeO2", "space_group": "R-3m", "share_of_atoms": 0.333, "formation_energy_eV_per_atom": -2.978, "structure_is_by_analogy": true}], "energy_above_that_mixture_meV_per_atom": -20}, "structure": {"cell": {"a": 6.283, "b": 10.877, "c": 6.554, "beta": 108.71}, "sites": [["K", "2a", 0, 0, 0], ["K", "4g", 0, 0.3362, 0], ["Sr", "2d", 0, 0.5, 0.5], ["Ce", "4h", 0, 0.1668, 0.5], ["O", "4i", 0.2078, 0, 0.6925], ["O", "8j", 0.2427, 0.3216, 0.6922]], "relaxed_in": "r²SCAN+U (U = 1 eV on Ce)", "before_relaxation": {"source": "a calculated one from the Alexandria database", "space_group": "C2/m", "cell": {"a": 6.324, "b": 10.95, "c": 6.622, "beta": 108.65}, "sites": [["K", "2a", 0, 0, 0], ["K", "4g", 0, 0.3351, 0], ["Sr", "2d", 0, 0.5, 0.5], ["Ce", "4h", 0, 0.1668, 0.5], ["O", "4i", 0.2061, 0, 0.691], ["O", "8j", 0.2426, 0.321, 0.6902]]}}, "notes_on_the_results": {"notes": ["Through its 6 O, Sr shares edges with 6 Ce. Through its 6 O, Ce shares edges with 3 Sr and 3 Ce. That count leaves out K.", "The relaxed crystal is itself among the listed phases, one from Alexandria.", "The magnetic order is undecided, since the lowest states are too close to rank with confidence.", "Occupations of the f shells' natural orbitals, out of 1 for each spin, with U = 1 eV on Ce: Ce, majority 0.50, 0.09, 0.06 × 2, 0.03, 0.02 × 2 and minority 0.07, 0.05 × 2, 0.02 × 3, 0.00.", "Any gap is under 0.05 eV. Its Fermi level lies less than 0.1 eV above a gap of about 2.5 eV, with 1 electron between them for every 12 atoms, and less than 0.1 eV below a gap of about 1.0 eV, with 1 hole between them for every 12 atoms.", "The crystal comes out as a metal with its U, which suits insulators: a U favours moments, and an order of charges or orbitals that would open a gap can be missed."]}, "run_times": {"relaxation_and_ground_state": ["The learned potential PET-MAD, first guess at the structure, which DFT may not use (12 atoms): 15 s on 4 vCPUs (AMD EPYC).", "r²SCAN+U single point, 5 runs (12 atoms): from 25 s (3×3×3 k-mesh, spin-polarised, light settings) to 61 s (45 k-points, spin-polarised) on 4 vCPUs (Intel Xeon), summing to 3.5 min.", "r²SCAN+U single point, 21 runs (spin-polarised): from 15 s (12 atoms, 162 k-points, light settings) to 4.3 min (48 atoms, 40 k-points, light settings) on 16 vCPUs, summing to 30 min.", "r²SCAN+U search for the lowest filling of the orbitals, 2 runs (12 atoms, 18 k-points, spin-polarised, light settings): 20 to 22 s each on 4 vCPUs (Intel Xeon).", "r²SCAN+U relaxation (12 atoms, 192 k-points, spin-polarised, 5 steps): 1.8 min on 16 vCPUs (AMD EPYC).", "r²SCAN+U single point with band energies, 2 runs (12 atoms, 8×8×8 k-mesh, spin-polarised): 65 s (bands at 24 k-points) and 2.8 min (bands at 308 k-points) on 16 vCPUs.", "Together these used 9.9 vCPU-hours."]}}